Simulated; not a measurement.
{"formula": "MnRhPt2", "space_group": "Cmmm", "property": "magnetic ground state among collinear orders", "method": {"name": "r²SCAN", "program": "our DFT code", "known_error": "On metals of V to Ni other than oxides and halides in our tests, it told rightly whether a magnet has a net moment or is an antiferromagnet in 82 of 96, made strong magnets' net moments 14% too large on average, and gave moments to 13 of 22 that have no magnetic order. Its competing phases and elements may have used any of our builds. Put on one zero, their energies agreed within 0.13 meV per atom in nine of ten, but about one magnetic run in fifty ended in another state."}, "notes": ["The moments are spins alone, and a site's is that within a sphere whose radius is about 0.4 of its atom's shortest bond.", "The values with spin–orbit coupling rest on a further run, with no atom moved and the spins started along c. All the others leave it out.", "Plain r²SCAN's moments in the antiferromagnetic metals that we tested were about right where the measured ones are large, but 1 to 2 μB too high where those are about 2 μB or less. Plain r²SCAN also gives moments, small or large, to many metals that have no magnetic order."], "caution": "Some of these results are doubtful; see the notes after them.", "values": {"magnetic_order": "antiferromagnetic", "kind_of_order_is_decided_in_this_method": true, "net_moment_μB_per_formula_unit": 0.0, "site_moments_μB": {"Mn": [4.05, -4.05], "Rh": [0.25, -0.25]}, "with_spin_orbit": {"sizes_of_spin_moments_μB": {"Mn": 4.03, "Rh": 0.16}}, "without_it_on_the_same_k_points": {"sizes_of_spin_moments_μB": {"Mn": 4.05, "Rh": 0.19}}, "list_of_orders": [{"order": "the ground state's order (spins opposed in all of the Mn–Mn pairs at 2.78 Å and none at 4.73 Å)", "energy_meV_per_magnetic_atom": -184}, {"order": "spins opposed in all of the Mn–Mn pairs at 2.78 Å and half at 4.73 Å", "energy_meV_per_magnetic_atom": -126}, {"order": "spins opposed in none of the Mn–Mn pairs at 2.78 Å and all at 4.73 Å", "energy_meV_per_magnetic_atom": -118}, {"order": "spins opposed in half of the Mn–Mn pairs at 2.78 Å and all at 4.73 Å", "energy_meV_per_magnetic_atom": -111}, {"order": "parallel spins", "energy_meV_per_magnetic_atom": 0}]}, "structure": {"cell": {"a": 5.484, "b": 7.709, "c": 2.757}, "sites": [["Mn", "2a", 0, 0, 0], ["Rh", "2b", 0.5, 0, 0], ["Pt", "4f", 0.25, 0.25, 0.5]], "relaxed_in": "r²SCAN", "starting_structure": "a calculated one from the Alexandria database"}, "ground_state": {"method": "r²SCAN", "program": "our DFT code", "energy_above_hull_meV_per_atom": 12}, "repeats": [{"of": "relaxation and ground state", "report": ["VASP relaxed MnRhPt₂ again in r²SCAN, from our DFT code's structure but with its own starting spins, with VASP's own PAW files and energies of the elements. Our DFT code's values are in brackets.", "It has space group Cmmm, with a = 5.485 Å (5.484 Å), b = 7.689 Å (7.709 Å), c = 2.766 Å (2.757 Å).", "Formation energy: −0.437 eV per atom (−0.438).", "Volume: 14.58 Å³ per atom (14.57).", "Gap: 0.00 eV (0.00).", "Net moment: 0.00 μB per formula unit (0.00).", "Largest site moment: 4.05 μB (4.05).", "Magnetism: antiferromagnetic, with no net moment. Spins are opposed in all of the Mn–Mn pairs at 2.77 Å. The spins form alternating (001) layers, 2.8 Å apart. The moments within atomic spheres, whose radii are about 0.4 of each atom's shortest bond and so grow with it, are Mn ±4.05, Rh ±0.23 μB.", "This is the lowest state found from nine collinear starts. On the structure relaxed from parallel spins, rougher runs with fewer k-points give the states these energies in meV per Mn, by the share of Mn–Mn pairs that are opposed: this order (all at 2.79 Å and none at 4.72 Å), −175; all at 2.79 Å and half at 4.72 Å, −120; none at 2.79 Å and all at 4.72 Å, −117; half at 2.79 Å and all at 4.72 Å, −106; parallel, 0. With each relaxed and with the full k-points, this state lies 174 meV per Mn below parallel spins. The list leaves out further states, from −87 up."], "run_times": {"this_calculation": ["VASP, r²SCAN single point, 8 runs (spin-polarised, light settings): from 73 s (4 atoms, 80 k-points) to 6.1 min (8 atoms, 192 k-points) on 4 vCPUs, summing to 26 min.", "VASP, r²SCAN single point, 6 runs (spin-polarised): from 3.1 min (8 atoms, 216 k-points, light settings) to 14 min (16 atoms, 96 k-points, light settings) on 16 vCPUs, summing to 52 min.", "The learned potential PET-OMat, finite-difference Hessian to precondition DFT's relaxation, 5 runs: from 8 s (4 atoms) to 11 s (8 atoms) on 4 vCPUs (Intel Xeon), summing to 45 s.", "VASP, r²SCAN relaxation, 5 runs (spin-polarised): from 2.7 min (4 atoms, 336 k-points, 3 steps) to 16 min (4 atoms, 1,920 k-points, 4 steps) on 16 vCPUs, summing to 51 min.", "VASP, r²SCAN single point with band energies (8 atoms, 384 k-points, bands at 185 k-points, spin-polarised): 17 min on 16 vCPUs (AMD EPYC).", "Together these used 34 vCPU-hours."]}}], "notes_on_the_results": {"notes": ["By their coarse meshes of k-points, the list's energies can be several meV off.", "Spins are opposed in all of the Mn–Mn pairs at 2.76 Å. The spins form alternating (001) layers, 2.8 Å apart.", "This is the lowest state found from ten collinear starts. The list's distances and energies, per Mn, are from rougher runs with fewer k-points, on the structure relaxed from parallel spins. With the two compared states relaxed and with the full k-points, this state lies 184 meV per Mn below parallel spins. The list leaves out further states, from −91 up."]}}